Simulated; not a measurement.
{"formula": "In2S3", "space_group": "R-3c", "property": "point defect", "of": {"defect": "Zr on In's site"}, "method": {"name": "HSE06 supercell at one k-point, with the atoms held where r²SCAN left them after a search in PBEsol, and corrected for its size", "program": "VASP 6.6.1, with our DFT code for the band gap and the permittivities, and pydefect 0.10.1 for the correction", "known_error": "Twenty donors' levels were 0.13 eV from measured ones on average, but the eight deeper than 0.1 eV were 0.3 off and the worst 1.2."}, "notes": ["Charges from +1 to −1 were calculated, in a supercell of 50 atoms whose images lie 9.6 Å apart. There, at one mean-value k-point, away from Γ, VASP relaxed eight defect structures with PBEsol, and then, with r²SCAN, the best at each charge that the defect held. A relaxation stops, often at its first step in the second functional, once it is predicted to gain under 4 meV more in the first or 8 meV in the second, and that gain is counted. One that runs out of steps may have up to 50 meV left. The size correction (after Kumagai and Oba) uses a static permittivity of 17 to 22 by axis.", "Only the nearest neighbours are listed, so longer bonds may be left out.", "A shallow level's depth isn't the hybrid's own, since the model takes its mass and permittivity from the study in r²SCAN.", "The remaining notes are on the crystal's structure and ground state.", "The measured crystal that matches it was made under high pressure, and may be only metastable at normal pressure.", "A real form can lie above another if it is made at high pressure or temperature. DFT can also misrank two forms, as r²SCAN puts rutile above anatase, and hcp Co above bcc."], "caution": "Some of these results are doubtful; see the notes after them.", "values": {"host_band_gap_eV": 1.39, "stable_charges": [1, 0], "further_charges_may_be_stable": true, "transition_levels": [{"charges": "+1/0", "above_valence_band_eV": 1.39, "below_conduction_band_eV": 0.0, "kind": "shallow donor"}]}, "structure": {"cell": {"a": 6.6, "c": 17.729}, "sites": [["In", "12c", 0, 0, 0.1456], ["S", "18e", 0.2996, 0, 0.25]], "relaxed_in": "r²SCAN", "starting_structure": "a measured one from the Crystallography Open Database"}, "ground_state": {"method": "r²SCAN", "program": "our DFT code", "energy_above_hull_meV_per_atom": 21, "magnetic_order": "none"}, "notes_on_the_results": {"notes": ["VASP then ran HSE06 on two of the defect's structures and on the perfect cell, with the atoms held. Those are the states that were stable in r²SCAN or might become so, and the hybrid hasn't tested any other charge. The valence-band top is the perfect cell's highest level, moved by r²SCAN's step from its k-point to the true top, and the gap of 1.4 eV is HSE06's by our DFT code.", "As the Fermi level rises through the gap, the defect's charge goes from +1 to 0. (+1/0) is shallow: no deeper state of its electron was found, and a hydrogen-like model with a calculated band mass of 0.12 free-electron masses binds it by under 0.01 eV. No negative state was found to be stable in the gap.", "Counting from the valence-band top, the study from r²SCAN's energies, in the same gap, has (+1/0) shallow, under 0.01 eV from the conduction-band bottom by a hydrogen-like model.", "At a charge of +1, it has 6 S at 2.52 to 2.67 Å, where In had 6 S at 2.57 to 2.71 Å.", "Where Zr has a partly filled d or f shell, its levels are less sure, since its structures and spins are r²SCAN's, and a hybrid too can misplace such a shell. At a charge of −1 the extra electrons spread widely from each of the search's usual starting structures that settled in PBEsol, whose conduction band lies too low. So four distorted starting structures were relaxed again at a k-point where that band lies 0.32 eV higher. None gave a settled structure with those electrons localised in the gap. A DX centre isn't ruled out.", "The remaining notes are on the crystal's structure and ground state.", "The crystal lies 21 meV per atom above another structure of this formula, a measured one (COD 4000813) in space group I4_1/amd.", "At its size, the gap in r²SCAN is typically 20 to 40% too narrow, by our tests, and can be under half the real one."]}, "run_times": {"this_property": ["Our DFT code, r²SCAN single point (10 atoms, 50 k-points): 3 s on 4 vCPUs (AMD EPYC 9R45).", "Our DFT code, HSE06 single point with band energies (10 atoms, 4×4×4 k-mesh, bands at 2 k-points): 26 s on 16 vCPUs (AMD EPYC).", "Our DFT code, r²SCAN single point with band energies (10 atoms, 108 k-points, bands at 4 k-points): 4 s on 4 vCPUs (AMD EPYC 9R45).", "Our DFT code, r²SCAN DFPT Γ-point phonons, permittivity and Born charges with their ground state (10 atoms, 100 k-points, 8×8×8 k-mesh for the density and further k-points of its own for the field's response): 2.5 min on 4 vCPUs (Intel Xeon 6975P-C).", "pydefect, finite-size charge corrections, 11 runs: 2 to 3 s each on 4 vCPUs (AMD EPYC), summing to 26 s.", "Its runs, timed or not, include those on the perfect crystal, and the semilocal search for the defect's structures."]}}